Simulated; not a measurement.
{"formula": "VMnP2", "space_group": "Pmc2_1", "property": "electric field gradients and quadrupole couplings", "method": {"name": "r²SCAN", "program": "dft", "known_error": "In our tests on 74 crystals, none a known magnet or with a U, 83 quadrupole couplings lay typically 10% from the measured ones, but small ones can be far off, and in four salts with nearly degenerate d orbitals Fe's Mössbauer splittings were mostly 1.6 to 3 times too large."}, "notes": ["The gradients are for atoms at rest. Vzz is the tensor's principal value of largest size. A coupling is the size of eQVzz/h, for the isotope's tabulated quadrupole moment Q (Stone, IAEA, INDC(NDS)-0833, 2021). A site's number counts its element's sites in the structure's order.", "The remaining notes are on the crystal's structure and ground state.", "r²SCAN can give a metal moments that are too large, or that the real one lacks, and can choose the wrong order."], "caution": "Some of these results are doubtful; see the notes after them.", "structure": {"cell": {"a": 3.326, "b": 5.979, "c": 5.575}, "sites": [["V", "2a", 0, 0.0351, 0], ["Mn", "2b", 0.5, 0.4621, 0.0074], ["P", "2a", 0, 0.3332, 0.2884], ["P", "2b", 0.5, 0.1744, 0.7208]], "relaxed_in": "r²SCAN", "starting_structure": "a calculated one from the Materials Project"}, "values": {"sites": {"V": {"Vzz_1e21_V_per_m2": -2.95, "asymmetry": 0.29, "isotope": "51V", "quadrupole_coupling_size_MHz": 3.71, "highest_NQR_line_MHz": 0.788}, "Mn": {"Vzz_1e21_V_per_m2": -2.98, "asymmetry": 0.5, "isotope": "55Mn", "quadrupole_coupling_size_MHz": 23.8, "highest_NQR_line_MHz": 6.83}, "P1": {"Vzz_1e21_V_per_m2": -2.96, "asymmetry": 0.54}, "P2": {"Vzz_1e21_V_per_m2": 2.91, "asymmetry": 0.47}}}, "ground_state": {"method": "r²SCAN", "program": "dft", "energy_above_hull_meV_per_atom": 20, "magnetic_order": "antiferromagnetic", "kind_of_order_is_decided_in_this_method": false}, "notes_on_the_results": {"notes": ["By Löwdin's projections, V's d orbitals hold 4.01 electrons, and dxy + dx²−y² − (dxz + dyz)/2 − dz² is −0.04, with z along the axis of Vzz. These counts move charge from anions to cations, so they compare only between sites with like neighbours, and to about 0.03 electron. A positive imbalance makes Vzz more positive, but uneven p orbitals, which aren't counted, often outweigh it.", "At Mn, P1 and P2, a coarser mesh of k-points may change the gradient by up to a quarter, or by 0.04 × 10²¹ V/m² where it is small.", "The gradients are those of the magnetic state, whose order, uneven filling of the orbitals or slight distortion can give a site a gradient or an asymmetry that the structure's symmetry forbids. Where it makes a site's atoms differ, the largest is given. Vzz runs from −2.98 to −2.82 at Mn, from −2.96 to −2.78 at P1 and from +2.19 to +2.91 at P2. An NQR line leaves out the hyperfine field of that order, which would split it.", "The remaining notes are on the crystal's structure and ground state.", "The magnetic order is undecided, since the lowest states are too close to rank with confidence.", "In its magnetic order, a distortion shifts atoms by up to 0.02 Å, which is averaged out in the structure that is given."]}, "run_times": {"this_property": ["r²SCAN single point with electric field gradients, 2 runs (16 atoms, spin-polarised): 63 s (400 k-points) and 94 s (832 k-points) on 16 vCPUs (AMD EPYC).", "r²SCAN single point (16 atoms, 396 k-points, spin-polarised): 66 s on 16 vCPUs (AMD EPYC).", "Together these used 59 vCPU-minutes."]}}